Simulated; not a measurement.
{"material": "Sn(100) on SrO(110) (rock salt structure)", "family": "metal films on oxides and halides", "design": {"metal": "Sn(100)", "substrate": "SrO(110)"}, "interface": "Sn(100) on SrO(110) (rock salt structure)", "metal_structure": "β-tin", "model": "A clean film on a clean face, at 0 K. It is strained to a common cell with at least six of its atoms to a layer, and never to a smaller one or a multiple of that, even where the two lattices match, so it usually meets the face at many different sites. The work of adhesion is the work to part them, or twice the metal's surface energy if that is less. The contact angle follows from it by the Young–Dupré equation.", "method": "r²SCAN+rVV10 with PAW at 450 eV, in the DFT code. The learned potential PET-MAD searched for the face's reconstruction and the film's placing, and DFT relaxed the lowest that it found, with the ceramic's lower half held and the film's outer layers rigid. There is no dipole correction. Each material's crystal and surface energy, and an insulator's band edges, were calculated once beforehand, and aren't among this design's timed runs.", "check_against_measurements": {"summary": "The work of adhesion was compared with published wetting, mostly read at second hand (Harding 1970, Ogino 1973, Li 1992, Gladkikh 2015, and others). Nearly all is of liquid drops, whose works were divided by 0.78, the median ratio of the liquids' measured tensions to the calculated surface energies. On 46 pairs, changes were 0.73 J/m² off, against 0.84 for predicting none, but changes of substrate alone were no better than predicting none, and Fe, Co and Ni on silica came out about 1 J/m² too low. So the least change is supported only for a change of metal. A single contact angle, fitted to all pairs, does better, at 0.60. Pairs that reacted in the laboratory were left out, though some are allowed here, such as Ti on MgO. The angle was not scored, and the height and the barrier are unchecked. Three pairs that were found later, on Y₂O₃ and BaTiO₃, were missed by 0.4 to 0.6 J/m², and leave those figures nearly as they are. Only 16 of the listed crystals were compared, so the rest are unchecked, as are films of Sb, Bi and compounds.", "properties": {"work of adhesion": {"bar": "missed, with an error in a change of 0.73 J/m² where at most 0.45 was allowed, and 73% of signs right where 80% were needed", "least_change_taken_as_resolved": "0.8 J/m²"}}, "failed": {"a work of adhesion's change between two substrates": "an error in a change of 0.68 J/m², against a bar of 0.45 and 0.60 for predicting no change"}}, "caution": "Some of these results are doubtful; see the notes after them.", "work_of_adhesion_J_per_m2": 1.19, "work_to_part_J_per_m2": 1.19, "work_to_part_before_sides_relax_J_per_m2": 1.55, "work_to_part_by_PET_MAD_J_per_m2": 1.0, "contact_angle_degrees": 0, "metal_surface_energy_J_per_m2": 0.59, "ceramic_surface_energy_mean_of_both_faces_J_per_m2": 1.51, "first_layer_above_highest_ceramic_atom_angstrom": 2.51, "first_layer_to_nearest_ceramic_atom": {"Sn–O": {"least_angstrom": 2.23, "mean_angstrom": 3.14}, "Sn–Sr": {"least_angstrom": 3.25, "mean_angstrom": 3.32}}, "area_angstrom2": 112.1, "film_principal_strains": [0.0116, -0.0023], "angle_as_laid_between_film_shortest_in_plane_bond_and_face_shortest_repeat_degrees": 20.4, "k_mesh": [4, 2, 1], "electron_barrier_with_HSE06_edges_eV": 1.14, "ceramic_HSE06_gap_on_its_mesh_eV": 4.79, "barrier_range_over_the_middle_atoms_eV": 0.62, "barrier_definition": "The bulk's HSE06 conduction edge, lined up on the electrostatic potential at the slab's middle atoms, less the slab's r²SCAN+rVV10 Fermi level. The range is the span of those atoms' line-ups. That span is between single sites of a thin, relaxed slab, and isn't the mean's error. In 101 test designs the innermost atoms alone moved the mean by at most about 0.25 eV.", "bulk_HSE06_and_r2SCAN_edges_seconds_on_16_CPUs": 6, "structure_relaxed_by_PET_MAD": {"cell_angstrom": [[3.635, 5.14, 0.0], [-14.539, 10.281, 0.0], [0.0, 0.0, 29.647]], "elements": ["O", "O", "O", "O", "O", "O", "Sr", "Sr", "Sr", "Sr", "Sr", "Sr", "O", "O", "O", "O", "O", "O", "Sr", "Sr", "Sr", "Sr", "Sr", "Sr", "O", "O", "O", "O", "O", "O", "Sr", "Sr", "Sr", "Sr", "Sr", "Sr", "O", "O", "O", "O", "O", "O", "Sr", "Sr", "Sr", "Sr", "Sr", "Sr", "O", "O", "O", "O", "O", "O", "Sr", "Sr", "Sr", "Sr", "Sr", "Sr", "Sn", "Sn", "Sn", "Sn", "Sn", "Sn", "Sn", "Sn", "Sn", "Sn", "Sn", "Sn", "Sn", "Sn", "Sn", "Sn", "Sn", "Sn", "Sn", "Sn", "Sn", "Sn", "Sn", "Sn", "Sn", "Sn", "Sn", "Sn", "Sn", "Sn", "Sn", "Sn", "Sn", "Sn", "Sn", "Sn", "Sn", "Sn", "Sn", "Sn", "Sn", "Sn", "Sn", "Sn", "Sn", "Sn", "Sn", "Sn"], "positions_angstrom": [[-10.905, 12.85, 5.587], [-7.27, 7.71, 5.587], [-7.27, 12.85, 5.587], [-3.635, 7.71, 5.587], [-0.0, 2.57, 5.587], [-0.0, 7.71, 5.587], [-10.905, 10.28, 5.5], [-3.636, 10.28, 5.5], [-7.271, 10.28, 5.5], [-3.636, 5.14, 5.5], [3.634, 5.14, 5.5], [-0.001, 5.14, 5.5], [-9.088, 10.28, 7.137], [-5.453, 5.14, 7.137], [-5.453, 10.28, 7.137], [-1.818, 5.14, 7.137], [-12.723, 10.28, 7.137], [1.816, 5.14, 7.137], [-9.088, 12.85, 7.178], [-5.453, 7.71, 7.178], [-9.088, 7.71, 7.178], [-1.818, 7.71, 7.178], [1.817, 2.57, 7.178], [-1.818, 2.57, 7.178], [-10.904, 12.851, 9.046], [-7.27, 7.71, 9.046], [-10.904, 7.71, 9.046], [-3.635, 7.71, 9.046], [0.0, 2.57, 9.046], [-3.635, 2.57, 9.046], [-10.904, 10.281, 9.046], [-7.27, 5.14, 9.046], [-7.27, 10.281, 9.046], [-3.635, 5.14, 9.046], [0.0, 0.0, 9.046], [-0.0, 5.14, 9.046], [-9.096, 10.263, 10.895], [-5.455, 5.138, 10.903], [-5.456, 10.284, 10.904], [-1.816, 5.158, 10.894], [-12.727, 10.283, 10.89], [1.818, 5.139, 10.89], [-9.093, 12.843, 10.859], [-5.452, 7.712, 10.855], [-9.093, 7.701, 10.875], [-1.808, 7.721, 10.876], [1.818, 2.572, 10.872], [-1.811, 2.579, 10.86], [-10.888, 12.844, 12.625], [-7.25, 7.692, 12.622], [-10.958, 7.68, 12.638], [-3.66, 7.734, 12.62], [-0.021, 2.578, 12.627], [-3.585, 2.602, 12.641], [-10.92, 10.271, 12.592], [-7.272, 5.141, 12.615], [-7.286, 10.257, 12.606], [-3.628, 5.167, 12.605], [-0.003, 0.003, 12.596], [0.01, 5.152, 12.592], [-18.323, 18.052, 14.809], [-12.741, 15.188, 15.454], [-22.082, 23.078, 14.807], [-16.244, 20.438, 15.551], [-11.114, 17.985, 14.809], [-20.088, 25.345, 15.398], [-20.105, 20.679, 15.543], [-16.258, 15.773, 15.396], [-10.686, 12.861, 14.805], [-18.023, 23.071, 14.809], [-14.253, 18.048, 14.809], [-9.066, 15.649, 15.468], [-19.156, 21.718, 18.236], [-14.457, 18.151, 18.392], [-9.522, 14.786, 18.228], [-21.014, 19.112, 18.24], [-16.278, 15.51, 18.228], [-11.334, 12.305, 18.308], [-17.249, 19.314, 18.234], [-12.344, 15.992, 18.224], [-21.913, 22.958, 18.406], [-15.394, 21.935, 18.236], [-10.541, 18.483, 18.322], [-20.091, 25.598, 18.236], [-17.677, 18.703, 21.214], [-12.831, 15.276, 21.214], [-22.523, 22.13, 21.214], [-15.86, 21.273, 21.214], [-11.013, 17.846, 21.214], [-20.706, 24.7, 21.214], [-20.554, 19.774, 21.214], [-15.708, 16.347, 21.214], [-10.862, 12.92, 21.214], [-18.737, 22.344, 21.214], [-13.891, 18.917, 21.214], [-9.044, 15.49, 21.214], [-19.191, 21.701, 24.147], [-14.345, 18.274, 24.147], [-9.499, 14.848, 24.147], [-21.009, 19.131, 24.147], [-16.163, 15.704, 24.147], [-11.316, 12.277, 24.147], [-17.223, 19.345, 24.147], [-12.376, 15.918, 24.147], [-22.069, 22.772, 24.147], [-15.405, 21.916, 24.147], [-10.559, 18.489, 24.147], [-20.252, 25.342, 24.147]]}, "structure_relaxed_by_DFT": {"cell_angstrom": [[3.635, 5.14, 0.0], [-14.539, 10.281, 0.0], [0.0, 0.0, 29.647]], "elements": ["O", "O", "O", "O", "O", "O", "Sr", "Sr", "Sr", "Sr", "Sr", "Sr", "O", "O", "O", "O", "O", "O", "Sr", "Sr", "Sr", "Sr", "Sr", "Sr", "O", "O", "O", "O", "O", "O", "Sr", "Sr", "Sr", "Sr", "Sr", "Sr", "O", "O", "O", "O", "O", "O", "Sr", "Sr", "Sr", "Sr", "Sr", "Sr", "O", "O", "O", "O", "O", "O", "Sr", "Sr", "Sr", "Sr", "Sr", "Sr", "Sn", "Sn", "Sn", "Sn", "Sn", "Sn", "Sn", "Sn", "Sn", "Sn", "Sn", "Sn", "Sn", "Sn", "Sn", "Sn", "Sn", "Sn", "Sn", "Sn", "Sn", "Sn", "Sn", "Sn", "Sn", "Sn", "Sn", "Sn", "Sn", "Sn", "Sn", "Sn", "Sn", "Sn", "Sn", "Sn", "Sn", "Sn", "Sn", "Sn", "Sn", "Sn", "Sn", "Sn", "Sn", "Sn", "Sn", "Sn"], "positions_angstrom": [[-10.905, 12.85, 5.587], [-7.27, 7.71, 5.587], [-7.27, 12.85, 5.587], [-3.635, 7.71, 5.587], [-0.0, 2.57, 5.587], [-0.0, 7.71, 5.587], [-10.905, 10.28, 5.5], [-3.636, 10.28, 5.5], [-7.271, 10.28, 5.5], [-3.636, 5.14, 5.5], [3.634, 5.14, 5.5], [-0.001, 5.14, 5.5], [-9.088, 10.28, 7.137], [-5.453, 5.14, 7.137], [-5.453, 10.28, 7.137], [-1.818, 5.14, 7.137], [-12.723, 10.28, 7.137], [1.816, 5.14, 7.137], [-9.088, 12.85, 7.178], [-5.453, 7.71, 7.178], [-9.088, 7.71, 7.178], [-1.818, 7.71, 7.178], [1.817, 2.57, 7.178], [-1.818, 2.57, 7.178], [-10.904, 12.851, 9.046], [-7.27, 7.71, 9.046], [-10.904, 7.71, 9.046], [-3.635, 7.71, 9.046], [0.0, 2.57, 9.046], [-3.635, 2.57, 9.046], [-10.904, 10.281, 9.046], [-7.27, 5.14, 9.046], [-7.27, 10.281, 9.046], [-3.635, 5.14, 9.046], [0.0, 0.0, 9.046], [0.0, 5.14, 9.046], [-9.097, 10.262, 10.863], [-5.451, 5.145, 10.879], [-5.456, 10.274, 10.879], [-1.811, 5.159, 10.862], [-12.729, 10.28, 10.861], [1.825, 5.141, 10.861], [-9.096, 12.84, 10.853], [-5.454, 7.709, 10.856], [-9.106, 7.695, 10.883], [-1.801, 7.725, 10.884], [1.816, 2.571, 10.88], [-1.811, 2.581, 10.854], [-10.886, 12.848, 12.576], [-7.271, 7.674, 12.569], [-10.962, 7.655, 12.594], [-3.638, 7.745, 12.571], [-0.019, 2.571, 12.579], [-3.578, 2.626, 12.594], [-10.925, 10.272, 12.578], [-7.272, 5.137, 12.611], [-7.288, 10.237, 12.599], [-3.62, 5.183, 12.601], [0.0, 0.002, 12.6], [0.016, 5.149, 12.575], [-18.191, 18.104, 14.806], [-12.822, 15.131, 15.406], [-22.119, 23.026, 14.809], [-16.163, 20.647, 15.541], [-11.128, 17.934, 14.806], [-20.175, 25.265, 15.345], [-20.213, 20.449, 15.539], [-16.17, 15.859, 15.344], [-10.681, 12.91, 14.799], [-18.184, 23.003, 14.803], [-14.229, 18.102, 14.81], [-8.987, 15.716, 15.432], [-19.222, 21.671, 18.13], [-14.436, 18.162, 18.215], [-9.568, 14.715, 18.107], [-21.09, 19.012, 18.122], [-16.272, 15.502, 18.168], [-11.374, 12.24, 18.165], [-17.167, 19.387, 18.131], [-12.307, 16.042, 18.106], [-21.937, 22.924, 18.225], [-15.299, 22.049, 18.127], [-10.504, 18.522, 18.177], [-20.101, 25.586, 18.175], [-17.672, 18.704, 21.103], [-12.826, 15.277, 21.103], [-22.518, 22.131, 21.103], [-15.854, 21.274, 21.103], [-11.008, 17.848, 21.103], [-20.701, 24.701, 21.103], [-20.549, 19.775, 21.103], [-15.703, 16.348, 21.103], [-10.857, 12.922, 21.103], [-18.732, 22.345, 21.103], [-13.886, 18.918, 21.103], [-9.04, 15.492, 21.103], [-19.186, 21.703, 24.036], [-14.34, 18.276, 24.036], [-9.494, 14.849, 24.036], [-21.004, 19.133, 24.036], [-16.157, 15.706, 24.036], [-11.311, 12.279, 24.036], [-17.218, 19.347, 24.036], [-12.371, 15.92, 24.036], [-22.064, 22.774, 24.036], [-15.4, 21.917, 24.036], [-10.554, 18.49, 24.036], [-20.247, 25.344, 24.036]]}, "notes_on_the_results": {"warnings": ["The first layer's atoms have moved sideways against one another by 0.7 Å in rms, so that layer has turned or rearranged under the rest of the film, and the results are for that structure. In PET-MAD this placing takes 1.00 J/m² to part, against a median of 0.98 for all 16."]}, "run_times": ["search of a film's placings with PET-MAD (108 atoms): 56 s on 16 vCPUs (AMD EPYC).", "r²SCAN+rVV10 relaxation of a slab, 5 runs (48 to 108 atoms): 42 to 896 s each on 16 vCPUs (AMD EPYC, Intel Xeon).", "r²SCAN+rVV10 levels of a slab (108 atoms): 190 s on 16 vCPUs (Intel Xeon)."]}